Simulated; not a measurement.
{"formula": "Ca2LaIn3", "space_group": "Cmmm", "property": "orbital make-up of the electronic states", "method": {"name": "r²SCAN, with Löwdin's projections of the states", "program": "our DFT code", "known_error": "In our tests on 61 crystals, our DFT code and VASP agreed within 0.05 eV on a centre and 1 point on a share nine times in ten, but another choice of orbitals often changes a share by 10 to 60% of itself, and typically moves a centre by 0.1 eV, or by 0.3 for an early metal's d and 0.7 for a metal's p."}, "notes": ["Our DFT code projects the states on free atoms' orbitals, made orthogonal by Löwdin's method, and our own script averages over energy, so counts and shares are approximate.", "A shell's centre is the mean energy of the middle 80% of its filled states, over all its element's atoms, and its marks are the means around their 10% and 90% points. Its count includes its share of the bonds, so a formally empty shell has one too.", "Energies are from the Fermi level, and states are counted down to −12 eV, or −17 for La 5d, In 5s and In 5p. A shell may have gaps between its marks, so its centre is a mean and needn't be a level. Weight in a distant band can pull a mark far out, and the centre too.", "Densities of states are of both spins, and are converged to about 5%, except beside narrow peaks and in dips. Those at the Fermi level are averaged over about 0.1 eV, so beside a steep edge they take in its tail.", "The rest of the states lies in shells that aren't named, such as most elements' outer s, or in no orbital, as between the atoms. Most metals' empty p shells aren't projected on, so their neighbours' counts and shares take in part of that weight.", "The empty d shell of Ca is projected on for the shares, and not for the counts.", "The d shells of Ca and La are wide enough to take in part of the neighbours' states, so their weight in the filled states and at the Fermi level can be too high.", "The f shell of La is empty in the free atom, so its count is mixed in from other states, and its weight in the filled states and at the Fermi level depends much on the projection.", "These states are calculated without spin–orbit coupling, which would split In 5p."], "structure": {"cell": {"a": 5.474, "b": 16.49, "c": 7.78}, "sites": [["Ca", "2a", 0, 0, 0], ["Ca", "2d", 0, 0, 0.5], ["Ca", "4i", 0, 0.3316, 0], ["La", "4j", 0, 0.3398, 0.5], ["In", "4l", 0, 0.5, 0.2319], ["In", "8n", 0, 0.1665, 0.2401]], "relaxed_in": "r²SCAN", "starting_structure": "a calculated one from the Alexandria database"}, "values": {"filled_shells": {"La 5d": {"electrons_per_atom": 2.3, "centre_eV": -1.89, "lower_mark_eV": -5.4, "upper_mark_eV": -0.3}, "La 4f": {"electrons_per_atom": 0.1, "centre_eV": -1.02, "lower_mark_eV": -3.3, "upper_mark_eV": -0.2}, "In 5s": {"electrons_per_atom": 1.4, "centre_eV": -5.38, "lower_mark_eV": -6.6, "upper_mark_eV": -2.9}, "In 5p": {"electrons_per_atom": 2.5, "centre_eV": -1.59, "lower_mark_eV": -4.2, "upper_mark_eV": -0.5}}, "states_at_the_fermi_level_per_eV_per_atom": 0.43, "mean_states_per_eV_per_atom_in_ranges_from_the_fermi_level": {"−1.5 to 0 eV": 0.61, "−0.3 to 0 eV": 0.47, "0 to 0.3 eV": 0.5, "0 to 1.5 eV": 0.78}, "shares_at_the_fermi_level_percent": {"In 5p": 42, "La 5d": 26, "Ca 3d": 19, "In 5s": 5, "La 4f": 4, "the rest": 4}, "states_at_the_fermi_level_per_eV_per_atom_of_its_element": {"Ca 3d": 0.25, "La 5d": 0.66, "La 4f": 0.098, "In 5s": 0.041, "In 5p": 0.36}}, "ground_state": {"method": "r²SCAN", "program": "our DFT code", "energy_above_hull_meV_per_atom": 6, "magnetic_order": "none"}, "notes_on_the_results": {"notes": ["Within 1.5 eV of the Fermi level the density of states, per eV and atom and averaged over about 0.1 eV, is highest (1.77) at the upper end of that range. Within 1.5 eV of the Fermi level it is lowest (0.42) at −0.05 eV."]}, "run_times": {"this_property": ["Our DFT code, r²SCAN single point with density of states, 2 runs (12 atoms, 245 k-points, 1,521-point k-mesh for the density of states): 56 to 58 s each on 16 vCPUs (AMD EPYC).", "Of these, the runs added for the analysis of the shells (methods run: r²SCAN) used 15 vCPU-minutes.", "Of these, the runs added for the analysis of the Fermi level (methods run: r²SCAN) used 15 vCPU-minutes.", "A calculation may also rest on runs that weren't added for it."]}}